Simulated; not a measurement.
{"material": "amorphous Cu₃₁Zr₂₇Zn₂₆Si₁₆", "family": "amorphous metals", "design": {"base": "Cu", "second": "Zr", "second_percent": 27, "third": "Zn", "third_percent": 26, "fourth": "Si", "fourth_percent": 16}, "nominal_atomic_percent": {"Cu": 31.0, "Si": 16.0, "Zn": 26.0, "Zr": 27.0}, "method": "One cell of this glass, which learned potentials quenched from the melt and DFT then relaxed. One cell's values scatter about the glass's. So fast a quench leaves more disorder than a real glass has, and the composition may really crystallise or unmix. VASP then calculated the cells in r²SCAN at one k-point, without spin. A cell counts as relaxed if no force is over 0.15 eV/Å. For the moduli, our DFT code relaxed the atoms of this cell further, to a tolerance of 0.01 eV/Å, in r²SCAN at one k-point, at VASP's volume and with spin treated as in VASP. No atom moved by more than 0.05 Å. Our DFT code then relaxed the atoms again under each of six strains, at ±1%. A cell gives no moduli if an atom then moves by over 0.15 Å. One k-point is coarse for a metal, so a finer mesh could move the moduli either way. The moduli are Voigt's averages, an upper bound. Neighbours are counted within the mean of their solid-angle shells, and their means are over the atoms. The mean bond length averages each kind of bond's median. The formation energy is from the elements' crystals and molecules, whose runs had their own cutoff and k-meshes, with no correction.", "check_against_measurements": {"summary": "Against measurements on amorphous metals, this method's mean error, and its root-mean-square error in a change, were: density 3% high and 9% (31 cases); Young's modulus 9% low and 17% (58 cases, and 2 with no value). Over amorphous materials of all sorts, they were 1% high and 2% for 50 bond lengths, and 1% high and 13% for 53 coordination numbers. No formation energy or thermal conductivity was compared. Magnetisations were compared almost only for alloys rich in Fe, Co and Ni. The spins start parallel, so a dilute alloy can keep a moment here and really be no ferromagnet, as Co₄₅Y₅₅ did, with 0.12 T. Moduli for which DFT relaxed the atoms under strain, as here, weren't compared with measurements. In those that were, a learned potential proposed how the atoms shift, which relaxes them less fully, and so gives stiffer values. So this record's method is probably further below measured moduli, on average, than that comparison shows.", "properties": {"density": {"bar": "missed, with an error in a change of 9%, against a bar of 5.5% and 80% for predicting no change", "least_change_taken_as_resolved": "10%"}, "Young's modulus": {"bar": "unchecked", "least_change_taken_as_resolved": "22%"}}}, "atoms_in_the_cell": {"Cu": 32, "Si": 16, "Zn": 27, "Zr": 28}, "density_g_per_cm3": 6.986, "youngs_modulus_gpa": 94.768, "mean_coordination": 11.65, "mean_bond_length_angstrom": 2.796, "formation_energy_ev_per_atom": -0.273, "bulk_modulus_gpa": 121.981, "shear_modulus_gpa": 34.574, "failures": [], "structure_from_the_learned_potential": {"cubic_cell_side_angstrom": 11.75, "positions_angstrom": {"Cu": [[2.484, 11.604, 1.235], [9.491, 2.891, 1.352], [5.878, 3.377, 2.902], [7.077, 3.547, 0.531], [1.963, 9.139, 3.004], [0.937, 8.337, 7.145], [6.373, 3.278, 9.796], [11.187, 5.874, 10.465], [5.523, 0.931, 8.796], [2.277, 7.302, 4.9], [4.862, 7.608, 5.855], [9.464, 0.296, 1.369], [1.393, 6.708, 11.648], [3.114, 7.498, 1.536], [4.437, 4.565, 10.541], [4.184, 9.591, 1.198], [10.316, 4.627, 5.384], [9.491, 2.349, 8.215], [2.886, 0.856, 8.444], [7.276, 7.701, 6.539], [9.324, 11.416, 9.035], [1.65, 6.073, 7.013], [5.927, 10.106, 2.942], [5.946, 1.415, 11.333], [7.141, 11.003, 0.777], [11.614, 4.508, 0.762], [5.329, 5.255, 1.032], [7.242, 11.3, 5.374], [1.172, 11.118, 10.832], [1.397, 6.981, 9.263], [10.604, 4.809, 2.909], [8.56, 1.101, 3.866]], "Si": [[10.637, 11.573, 3.407], [2.024, 1.955, 3.204], [0.558, 10.723, 7.192], [11.024, 7.706, 0.069], [8.77, 9.302, 5.707], [0.025, 6.616, 5.386], [5.442, 9.888, 5.333], [3.055, 5.292, 0.743], [10.626, 11.487, 11.051], [6.973, 11.326, 10.012], [2.146, 1.451, 10.894], [3.844, 5.479, 6.074], [11.276, 2.594, 6.505], [4.159, 2.333, 10.057], [6.963, 7.734, 9.967], [9.535, 8.015, 1.856]], "Zn": [[8.558, 9.237, 8.268], [1.298, 11.416, 3.44], [3.177, 5.27, 8.585], [2.458, 9.771, 8.852], [1.704, 3.197, 7.778], [7.193, 3.395, 7.556], [8.432, 3.7, 3.474], [6.383, 1.957, 5.068], [7.563, 0.775, 7.546], [1.593, 4.157, 2.336], [6.716, 5.553, 10.886], [4.706, 0.249, 6.578], [8.579, 5.599, 7.023], [6.59, 7.755, 4.093], [8.775, 2.709, 5.767], [2.104, 9.053, 11.548], [4.199, 8.532, 3.555], [5.013, 0.127, 1.385], [7.175, 1.479, 1.875], [3.988, 3.02, 4.451], [10.697, 3.393, 10.505], [3.451, 7.716, 7.843], [7.066, 5.533, 2.663], [10.245, 7.697, 7.054], [5.855, 9.463, 11.079], [9.249, 6.928, 9.337], [8.589, 4.442, 9.508]], "Zr": [[11.078, 2.386, 3.8], [4.432, 2.99, 7.287], [4.041, 5.713, 3.327], [9.184, 6.807, 4.27], [3.818, 2.624, 1.106], [5.832, 5.963, 8.176], [1.669, 4.062, 10.519], [9.178, 5.575, 0.665], [6.454, 4.979, 5.324], [11.379, 9.202, 9.454], [0.477, 6.858, 2.594], [8.606, 1.617, 10.823], [0.072, 1.155, 8.966], [4.167, 7.282, 10.635], [1.445, 4.278, 5.092], [2.814, 9.86, 5.831], [5.591, 9.565, 8.133], [0.209, 1.631, 0.899], [6.665, 7.834, 1.322], [8.474, 10.067, 3.141], [3.976, 11.249, 10.659], [9.982, 0.071, 6.193], [4.094, 0.178, 3.841], [1.774, 1.108, 5.868], [11.581, 9.975, 1.377], [8.836, 9.387, 11.243], [11.184, 4.945, 8.022], [11.449, 9.304, 4.788]]}}, "structure_relaxed_by_dft": {"cubic_cell_side_angstrom": 11.737, "positions_angstrom": {"Cu": [[2.522, 11.638, 1.296], [9.451, 2.799, 1.433], [5.886, 3.27, 2.875], [7.016, 3.646, 0.536], [2.027, 9.219, 2.889], [1.002, 8.573, 7.199], [6.282, 3.358, 9.797], [11.257, 5.704, 10.707], [5.545, 0.997, 8.789], [2.261, 7.387, 4.911], [4.874, 7.629, 5.87], [9.36, 0.143, 1.293], [1.48, 6.986, 11.443], [3.501, 7.547, 1.458], [4.282, 4.644, 10.358], [4.401, 9.775, 1.337], [10.355, 4.662, 5.577], [9.428, 2.314, 8.209], [2.958, 0.575, 8.373], [7.296, 7.643, 6.516], [9.16, 11.381, 8.987], [1.157, 6.315, 6.836], [6.023, 10.157, 3.068], [5.904, 1.5, 11.302], [7.035, 10.884, 0.847], [11.525, 4.182, 1.001], [5.196, 5.401, 0.906], [7.259, 11.287, 5.256], [1.183, 11.059, 10.817], [1.126, 6.954, 9.124], [10.86, 4.959, 3.147], [8.6, 1.157, 3.83]], "Si": [[10.609, 11.624, 3.306], [2.042, 1.903, 3.15], [0.631, 10.854, 7.203], [10.931, 7.709, 11.642], [8.89, 9.227, 5.78], [0.025, 6.491, 4.848], [5.479, 9.872, 5.4], [2.907, 5.407, 0.819], [10.566, 11.463, 10.998], [6.915, 11.323, 10.039], [2.088, 1.421, 10.807], [3.754, 5.598, 6.1], [11.289, 2.542, 6.567], [4.06, 2.349, 9.94], [6.954, 7.732, 9.764], [9.546, 7.976, 1.785]], "Zn": [[8.596, 9.071, 8.228], [1.234, 11.398, 3.5], [2.787, 5.219, 8.361], [2.526, 9.675, 9.026], [1.77, 2.929, 8.024], [7.151, 3.415, 7.577], [8.538, 3.808, 3.512], [6.371, 1.98, 5.027], [7.506, 0.81, 7.419], [1.624, 4.166, 2.504], [6.7, 5.621, 10.829], [4.845, 0.266, 6.565], [8.576, 5.563, 7.128], [6.549, 7.758, 4.101], [8.767, 2.715, 5.764], [2.291, 9.235, 0.145], [4.176, 8.577, 3.622], [5.088, 0.39, 1.504], [7.304, 1.503, 1.788], [3.967, 2.954, 4.34], [10.655, 3.278, 10.669], [3.326, 7.67, 7.746], [6.988, 5.442, 2.594], [10.473, 7.398, 6.978], [5.865, 9.378, 11.052], [9.429, 6.867, 9.448], [8.578, 4.394, 9.586]], "Zr": [[11.15, 2.429, 3.864], [4.389, 3.016, 7.152], [4.065, 5.669, 3.353], [9.119, 6.809, 4.228], [3.725, 2.718, 0.99], [5.65, 5.953, 8.145], [1.615, 4.05, 10.631], [9.231, 5.505, 0.757], [6.419, 5.029, 5.317], [11.303, 9.335, 9.342], [0.718, 6.923, 2.248], [8.536, 1.625, 10.788], [11.731, 1.118, 8.998], [4.098, 7.353, 10.499], [1.537, 4.215, 5.291], [2.862, 9.942, 5.924], [5.558, 9.575, 8.153], [0.216, 1.479, 0.97], [6.713, 7.83, 1.347], [8.567, 9.965, 3.199], [4.05, 11.304, 10.76], [10.009, 0.075, 6.119], [4.041, 0.092, 3.849], [1.845, 1.176, 5.846], [11.543, 9.937, 1.346], [8.782, 9.351, 11.175], [11.209, 4.712, 8.249], [11.511, 9.276, 4.756]]}}, "run_times": ["tight r²SCAN relaxation in our DFT code, 6 runs (97 to 103 atoms): 35 to 119 s each on 16 vCPUs (AMD EPYC, Intel Xeon).", "r²SCAN relaxations in our DFT code at a strain of each sign, 27 runs (97 to 103 atoms): 57 to 158 s each on 16 vCPUs (AMD EPYC, Intel Xeon)."]}